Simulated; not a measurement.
{"formula": "Cs4H2BrF", "space_group": "Imma", "property": "effective masses", "method": {"name": "r²SCAN+rVV10 without spin–orbit coupling or phonons, as the bare bands' conductivity masses, averaged over each edge's carriers at 300 K", "program": "The DFT code and BoltzTraP2 26.3.1", "known_error": "We have no test on bands as narrow as its holes', whose masses depend strongly on the functional, and whose real carriers often hop as small polarons, while in our tests the electrons' masses of 12 semiconductors were 8% off HSE06's."}, "notes": ["A carrier's mass is the harmonic mean over directions.", "The distance to the next band is the least at one k-point, among the states within 0.1 eV of the edge.", "A density-of-states mass gives the effective density of states at 300 K, and can lie under the conductivity mass where a band isn't parabolic.", "Coordinates of k are in the reciprocal axes of the conventional cell.", "The remaining notes are on the crystal's structure and ground state.", "The gap in r²SCAN+rVV10 is typically 20 to 30% too narrow, by our tests."], "structure": {"cell": {"a": 9.086, "b": 9.213, "c": 13.036}, "sites": [["Cs", "8h", 0, 0.0304, 0.2673], ["Cs", "8i", 0.2597, 0.25, 0.0136], ["H", "4a", 0, 0, 0], ["H", "4c", 0.25, 0.25, 0.25], ["Br", "4d", 0.25, 0.25, 0.75], ["F", "4b", 0, 0, 0.5]], "relaxed_in": "r²SCAN+rVV10", "starting_structure": "a calculated one from the Alexandria database"}, "values": {"electron_mass_mₑ": 0.86, "electron_masses_by_direction_mₑ": {"along a": 0.59, "along b": 0.81, "along c": 1.7}, "electron_density_of_states_mass_mₑ": 1.4, "effective_density_of_conduction_states_at_300_K_per_cm3": 4.3e+19, "conduction_bottom_at": "zone-boundary point k = (0, 0.5, 0.5)", "distance_to_the_next_conduction_band_eV": 0.09, "hole_mass_mₑ": 14, "hole_masses_by_direction_mₑ": {"along b": 5.9, "along c": 35, "along a": 44}, "hole_density_of_states_mass_mₑ": 12, "effective_density_of_valence_states_at_300_K_per_cm3": 1.1e+21, "valence_top_at": "zone-boundary point k = (0.5, 0, 0.5)", "distance_to_the_next_valence_band_eV": 0.0}, "ground_state": {"method": "r²SCAN+rVV10", "program": "dft", "energy_above_hull_meV_per_atom": 64, "magnetic_order": "none"}, "run_times": {"this_property": ["r²SCAN+rVV10 single point with band energies, 5 runs (16 atoms, 16 k-points): from 12 s (bands at 27 k-points) to 67 s (bands at 320 k-points) on 16 vCPUs, summing to 2.5 min.", "BoltzTraP2, band interpolation and Boltzmann transport (16 atoms, 10 bands, 421 irreducible k-points): 4 s on 4 vCPUs (AMD EPYC).", "Together these used 41 vCPU-minutes."]}}